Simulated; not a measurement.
{"formula": "PtZnAl", "space_group": "Cmcm", "property": "Bader charges", "method": {"name": "r²SCAN, with Bader's analysis of the density", "program": "our DFT code", "known_error": "In our tests on over 100 crystals, our DFT code's and VASP's mean charges of an element differed by 0.01 e in the median, and by about 0.3 e at most, in perchlorates, where our DFT code's match a calculation with all the electrons."}, "notes": ["A Bader charge is not an oxidation state: in a salt it's usually smaller, and in an alloy it also counts how the atoms share the space.", "Our own script averages the atoms' charges, and gives any maximum of the density on a bond between two like atoms of a non-metal or metalloid to those atoms.", "Electrons between the atoms, as in an electride, count as an atom's unless the density has a maximum there.", "The values leave out spin–orbit coupling."], "structure": {"cell": {"a": 4.167, "b": 8.452, "c": 5.072}, "sites": [["Pt", "4c", 0, 0.3893, 0.25], ["Zn", "4a", 0, 0, 0], ["Al", "4c", 0, 0.7027, 0.25]], "relaxed_in": "r²SCAN", "starting_structure": "a calculated one from the Alexandria database"}, "values": {"mean_charges_e": {"Pt": -2.35, "Zn": 0.37, "Al": 1.97}, "mean_basin_volumes_Å3": {"Pt": 26.2, "Zn": 11.9, "Al": 6.5}}, "ground_state": {"method": "r²SCAN", "program": "our DFT code", "energy_above_hull_meV_per_atom": 111, "magnetic_order": "none"}, "run_times": {"this_property": ["Our DFT code, r²SCAN single point with Bader charges (6 atoms, 960 k-points): 30 s on 4 vCPUs (Intel Xeon)."]}}